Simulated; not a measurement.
{"fragment": "SiH2Cl", "formula": "SiH2Cl", "covered_by": "Br*, 12 in the cell, or 7.9 a nm²", "face": "TaSi₂(10-12)", "about": "Part of a network of reactions for the thermal atomic layer deposition of TaSi2 on itself. The slab was cut from the crystal at rev-vdW-DF2's lattice (a = 4.800, c = 6.586 Å), and is 7.6 Å thick, with its lowest 52% of atoms held and Si outermost. In rev-vdW-DF2 it had the lowest surface energy of 24 endings of 6 low-index faces that aren't polar, each in its smallest cell, at chemical potentials midway between those of the film's equilibria with its two neighbouring solids. In rev-vdW-DF2's tests of this slab with Cl, CO and an adatom, a finer k-mesh than the energies' moved an energy of adsorption by up to 0.009 eV (0.6%), a wider cell (where the site was the same) by 0.01 eV (0.7%), and more held layers by 0.06 eV (3.8%), where the percentages are of those energies' mean size.", "method": "Plane-wave PAW DFT in our DFT code. rev-vdW-DF2 made the structures and vibrations, from starts that learned potentials proposed, and r²SCAN+rVV10, optB88-vdW and RPBE are single points on those structures. optB88-vdW is close kin to rev-vdW-DF2, so their agreement shows little. RPBE has no dispersion, so it binds large fragments too weakly, to the slab and to each other. A star marks what is adsorbed. Energies are electronic, with no zero-point energy unless they say so. PET-MAD ran with D3 dispersion. The slab is Ta27Si60, with its lowest 45 atoms held, in a cell of 1.53 nm² by 25 Å, with a dipole correction. Its k-mesh is 2×2 shifted for structures and 3×3 shifted for energies, which are extrapolated from a Gaussian smearing of 0.2 eV. Each energy had a search for lower electronic states. rev-vdW-DF2's also tested for a magnet, and the other methods have spin only where it found one. In a bond or a structure the slab's atoms are marked (s) and the layer's (l), and z is from the slab's highest atom under the layer alone. Atoms count as bonded within 1.22 times the sum of their covalent radii plus 0.1 Å, and hollows of different stacking aren't told apart. Wavenumbers are with the slab held still, so by the reduced mass the stretch of a bond to one of its atoms is too low, by up to about half where that atom is much the lighter. The layer is held still too, so the stretch of a heavy atom's bond to one of its light atoms can be several times too low. The layer's copies are spectators, and whatever the equation names is added to them. Every structure has that same count, which stay whole on the slab but are arranged anew, and its energy is taken against the layer alone, as its own search arranged it, which needn't be the lowest way. What is added can squeeze the spectators into the rest of a small cell, which can cost more than on a wide face at this coverage. Only a metal atom that is added, bare or in a complex, may bond to spectators, and not if one of its ligands is their like. Any other bond to one counts as another species, and so as another step. Whether such a layer would form, or last at a process's temperature, isn't tested here.", "the_layer_alone_in_rev-vdW-DF2": {"copies_by_their_bonds": {"Br to 1 Si and 1 Ta": 6, "Br to 1 Si": 5, "Br to 1 Ta": 1}, "it_rebuilds_the_face": "It moves atoms of the slab by up to about 1.4 Å."}, "known_errors": ["Against 9 binding energies of H, O and small molecules on Ru, Rh and Ir, derived from measurements, the mean absolute error was 0.33 eV (29% of the mean size) in rev-vdW-DF2, 0.49 (43%) in r²SCAN+rVV10, 0.33 (29%) in optB88-vdW and 0.29 (25%) in RPBE. In rev-vdW-DF2, all of them were too strong. RPBE's error is mostly that of NH₃ and two alkanes, which it binds too weakly or not at all. In rev-vdW-DF2, 7 differences between them of over 0.2 eV (0.61 on average) were 25% off, and 100% had the right sign. So rev-vdW-DF2 missed our pass mark (0.2 eV and 25%, with differences under 50% off and 85% right in sign). Trends between faces are barely tested. No measured case had a halogen, a precursor or a large ligand, or was on Mo or a compound.", "That check is of clean faces. Among spectators only two values were checked, water's binding among O on Ru and CO's barrier to burning among O on Rh (with 0.44 of a layer, against the measured 0.5), and the mean absolute error was 0.18 eV (20% of the mean size) in rev-vdW-DF2, 0.33 (37%) in r²SCAN+rVV10, 0.18 (21%) in optB88-vdW and 0.27 (30%) in RPBE. These are too few for a pass.", "A lower arrangement may exist. A fragment that is no step's reactant has seldom had such a start.", "Of 161 random states and tops on covered faces, a search twice as long from another seed found one lower by over 0.1 eV for 29 (18%), by 1.12 eV at most, and only a higher one for 25. It found one for 1 of the 2 that had none.", "In 14 random cases with no spin in the narrower cells, VASP's r²SCAN+rVV10 gave the saddles' heights over their two ends within 0.008 eV of this program's on average (1.0% of their mean size), and 0.04 eV at worst."], "search": "The learned potential PET-MAD relaxed 118 starts, and then 96 changes to the lowest. Some were set aside, as a spectator rose out of contact with the slab (25 starts); it bonded to a spectator (13 starts); one of the slab's atoms left its site (12 starts); it broke up (9 starts). Another learned potential relaxed the lowest again. DFT relaxed 4 of the proposed structures.", "reaction": "SiH4(g) + HCl(g) → SiH2Cl* + 1.5 H2(g)", "its_energy_eV": {"covered": {"rev-vdW-DF2": -0.58, "r²SCAN+rVV10": -0.63, "optB88-vdW": -0.7, "RPBE": 0.45, "range": "1.15 eV, 195% of their mean size (0.12 eV without RPBE)", "signs": "differ, but only by RPBE's"}, "clean": {"rev-vdW-DF2": -1.77, "r²SCAN+rVV10": -1.87, "optB88-vdW": -1.58, "RPBE": -0.99}}, "rise_from_the_clean_face_eV": {"rev-vdW-DF2": 1.19, "r²SCAN+rVV10": 1.23, "optB88-vdW": 0.88, "RPBE": 1.44, "range": "0.56 eV, 47% of their mean size (0.35 eV without RPBE)", "signs": "agree"}, "in_rev-vdW-DF2": {"bonded": "Si to 1 Si", "bonded_on_the_clean_face": "Si to 2 Si and 2 Ta; H to 1 Ta (×2)", "bonds_to_the_slab_Å": {"Si1–Si(s)": [2.4]}, "own_bonds_Å": {"Si1–H2": 1.48, "Si1–H3": 1.49, "Si1–Cl4": 2.08}, "bader_charge_e": 0.05, "bader_charges_e": {"Si1": 2.04, "H2": -0.63, "H3": -0.62, "Cl4": -0.74}, "work_function_eV": {"the_layer_alone": 5.26, "with_it": 5.21}, "wavenumbers_cm-1": "55 93 116 146 254 451 497 733 776 862 2157 2204", "to_the_nearest_spectators_Å": ["H2–Br(l) 2.91", "H3–Br(l) 3.21", "Si1–Br(l) 3.28"], "structure_Å": "Si1 0.00 0.00 2.13; H2 0.63 1.27 2.57; H3 0.91 -1.17 2.25; Cl4 -1.52 -0.36 3.52; Si(s) -0.65 -0.06 -0.17; Br(l) 2.41 3.53 2.18; Br(l) 0.69 -4.37 2.20; Br(l) 3.07 0.45 1.06"}, "notes_on_the_results": {"doubts": ["SiH2Cl*, with the layer, moves an atom of the slab by about 1.96 Å, so it doesn't simply lie on the face as that was cut.", "In rev-vdW-DF2 2 of 4 starts of SiH2Cl* didn't stay as they were. The lowest of those moved an atom of the surface by 2.0 Å, 0.30 eV above the given state."]}, "run_times": ["a search for a fragment's layers with the learned potential PET-MAD (109 atoms): 3,110 s on 16 vCPUs (AMD EPYC).", "anneals by molecular dynamics, and relaxations with a learned potential, and not DFT (99 atoms): 97 s on one shared H100.", "relaxations with a learned potential, and not DFT, 2 runs (99 to 103 atoms): 1 to 2 s each on one shared H100.", "rev-vdW-DF2 relaxation of a slab in our DFT code, 9 runs (99 to 103 atoms): 120 to 424 s each on 16 vCPUs (AMD EPYC, Intel Xeon).", "rev-vdW-DF2 single point on a slab in our DFT code, with a search for lower electronic states, 3 runs (99 to 103 atoms): 60 to 465 s each on 16 vCPUs (AMD EPYC, Intel Xeon).", "a search for a fragment's poses with the learned potential PET-MAD (91 atoms): 134 s on 16 vCPUs (AMD EPYC).", "a search for a fragment's poses among spectators with the learned potential PET-MAD (103 atoms): 652 s on 16 vCPUs (Intel Xeon).", "r²SCAN+rVV10 single point on a slab in our DFT code, with a search for lower electronic states, 2 runs (99 to 103 atoms): 193 to 281 s each on 16 vCPUs (AMD EPYC).", "optB88-vdW single point on a slab in our DFT code, with a search for lower electronic states, 2 runs (99 to 103 atoms): 100 to 136 s each on 16 vCPUs (AMD EPYC, Intel Xeon).", "RPBE single point on a slab in our DFT code, with a search for lower electronic states, 2 runs (99 to 103 atoms): 61 to 75 s each on 16 vCPUs (AMD EPYC).", "rev-vdW-DF2 force constants of an adsorbate by finite differences in our DFT code (103 atoms): 696 s on 16 vCPUs (Intel Xeon)."]}